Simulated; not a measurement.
{"property": "XPS core-level shifts at a defect", "host": "zinc-blende GaAs", "formula": "GaAs", "space_group": "F-43m", "defect": "B on a site of Ga next to Sn on a site of Ga", "symbol": "B_Ga–Sn_Ga(+1)", "charge": 1, "series": ["Core-level shifts of B in zinc-blende GaAs", "Core-level shifts of Sn in zinc-blende GaAs", "Core-level shifts of the host's atoms around a guest on a site of Ga next to Sn on a site of Ga in zinc-blende GaAs"], "method": "Every value is calculated by DFT, and not measured, in the plane-wave PAW program VASP 6.6.1. The cell has 216 sites, on a lattice from r²SCAN in our DFT code, with one mean-value k-point, a cutoff of 410 eV, a finer grid for the density than usual and the PAW files As_GW, B_GW, Ga_GW and Sn_d. The start is the lowest state of this charge in an earlier search of many sites, shapes and spins, in r²SCAN and HSE06. Its relaxation is in the meta-GGA r²SCAN, as a closed shell. That state's bonds, charges and core levels are used to choose at most three atoms, within 5.5 Å of the defect. On that structure, r²SCAN, the screened hybrid HSE06 and the GGA PBEsol give each one's binding energy as the difference of two total energies (ΔSCF), without and with a whole core hole. Its electron leaves the cell, the valence electrons relax, and the atoms and the other core electrons are held. The hole has no spin, and there is no spin–orbit coupling. Such an energy holds a constant of the PAW file, so only its shift is given, from a reference in the same supercell. Our own code aligns each cell with the perfect one by its far atoms' core levels, and takes out the potential of a charged defect's images, as Kumagai and Oba's point charges (Phys. Rev. B 89, 195205) in the crystal's calculated static permittivity. Bader charges are from critic2, with the smooth valence density summed in the whole density's basins, so they can differ from all-electron ones. The warm-ups start from neutral atoms' density, which in a charged cell draws a harmless warning from VASP's mixer (BRMIX).", "definitions": "A positive shift is to a higher binding energy. It's that between two peaks of one sample, with one Fermi level, in the limit of few defects. A defect that moves the Fermi level also moves all the peaks together, which isn't counted. A charged defect's own potential is counted, with no screening by free carriers or by a nearby defect of the other sign. The initial-state part is from the Kohn–Sham core level in the ground state, and the screening part is the rest, which is negative where the electrons screen the hole better than at the reference. The final state is the one that an SCF with a closed shell reached, and there are no satellites, widths or intensities. Few atoms lie beside a dilute defect, so a shift doesn't show that its peak could be seen. A small v is a vacancy.", "lab_check": "This method missed its lab check, whose mark was a mean miss of 25%. On 36 shifts of a host's atom with one or two known bonds changed, r²SCAN's mean miss was 0.63 eV, or 56% of the measured shifts' mean size (59% in HSE06 and 52% in PBEsol). Of the 34 that were measured at 0.3 eV or more, it gave 33 the right sign and 1 almost no shift, but it gave the smaller shift of Si–H in silicon the wrong sign. All are lines of O, C, Si, Ge or As, so no metal's line was checked, and none was measured at a lone defect in a bulk crystal. They are of the same bond at a surface, at an interface or in a film, where its strain, screening and charge differ. Our shift was too large in 13 of the 14 where our defect was charged (mostly O–H), and too small in 15 of the 22 where it was neutral. On 6 shifts between two forms of a guest, mostly in heavily doped or implanted samples, r²SCAN's mean miss was 2.55 eV (89%), with every sign right. Most of that miss is from two shifts in SiO₂ between forms of opposite charge, which it made about 2.5 times too large.", "known_error": "In our tests in r²SCAN, a cell about twice as large moved 35 shifts at 16 charged defects by a mean 0.02 eV (1.5% of their mean size) and at most 0.08, and 12 shifts at 6 neutral ones by a mean 0.04 eV (6%) and at most 0.15, at a deep defect in silicon. A cutoff of 600 eV with harder PAW files for the light elements moved 20 shifts by a mean 0.01 eV (0.7%). Like atoms' core levels in the perfect cells differ by up to 0.04 eV, and mostly by under 0.01, so a shift of under 0.1 eV means little. Searching 61 defects again, with three times the random moves, found a lower state at 7 of their 183 stable charges (4%).", "notes": ["With one k-point, atoms that should be alike beside a deep defect in silicon can differ in their places and shifts, and the most shifted of them is the one given. This host's narrow gap probably gives it the same error.", "In our test on one pair of gas molecules, the frozen core of this PAW file for B made the B 1s shift 7% larger than all-electron ΔSCF's in PySCF.", "This PAW file for As freezes the shallow 3d shell that holds the hole, which can put its shifts off, above all beside O or F. "], "lines": [{"line": "B 1s", "atom": "B1", "which": "the defect's own B", "neighbours_in_r²SCAN": "4 As at 2.16 to 2.17 Å", "Bader_charge_in_r²SCAN_e": 0.24, "against": "the line of B_Ga(0) in the same crystal", "shift_eV": {"r²SCAN": 0.26, "HSE06": 0.26, "PBEsol": 0.24}, "agreement_between_methods": "The three methods agree on the sign. They span 0.02 eV, or 8% of their mean size.", "parts_in_r²SCAN_eV": {"initial_state": 0.26, "screening": 0.0}, "alignment_and_images_included_in_r²SCAN_eV": 0.2, "reference_sites_in_r²SCAN": [{"neighbours": "4 As at 2.17 Å", "Bader_charge_e": 0.25}]}, {"line": "Sn 3d", "atom": "Sn2", "which": "the defect's own Sn", "neighbours_in_r²SCAN": "4 As at 2.59 to 2.63 Å", "Bader_charge_in_r²SCAN_e": 0.8, "against": "the line of Sn_Ga(+1) in the same crystal", "shift_eV": {"r²SCAN": -0.01, "HSE06": -0.01, "PBEsol": -0.01}, "agreement_between_methods": "The three methods agree that it's within 0.1 eV of zero. They span 0.00 eV.", "parts_in_r²SCAN_eV": {"initial_state": 0.0, "screening": -0.01}, "alignment_and_images_included_in_r²SCAN_eV": -0.03, "reference_sites_in_r²SCAN": [{"neighbours": "4 As at 2.60 Å", "Bader_charge_e": 0.81}]}, {"line": "As 3d", "atom": "As6", "which": "the As whose bonds the defect changes most, or one of several such, which is on or near a site of its own, 2.2 Å from the nearest part of the defect", "neighbours_in_r²SCAN": "1 B at 2.17 Å, 2 Ga at 2.51 Å and 1 Sn at 2.63 Å", "Bader_charge_in_r²SCAN_e": -0.53, "against": "the line of As in the perfect crystal", "shift_eV": {"r²SCAN": 0.68, "HSE06": 0.7, "PBEsol": 0.63}, "agreement_between_methods": "The three methods agree on the sign. They span 0.07 eV, or 10% of their mean size.", "parts_in_r²SCAN_eV": {"initial_state": 0.75, "screening": -0.07}, "alignment_and_images_included_in_r²SCAN_eV": 0.17, "reference_sites_in_r²SCAN": [{"neighbours": "4 Ga at 2.45 Å", "Bader_charge_e": -0.67}]}], "structure_in_r²SCAN": {"shape": "One B lies on a 4-fold site of Ga, with 4 As at 2.16 to 2.17 Å. One Sn lies on a 4-fold site of Ga, with 4 As at 2.59 to 2.63 Å. Those two atoms are 3.98 Å apart.", "largest_force_eV_per_Å": 0.02, "triplet_above_the_closed_shell_at_this_structure_and_k_point_eV": 1.49, "nearest_and_most_shifted_atoms": {"columns": "atom, x, y and z (Å from the defect's middle), Bader charge (e), and initial-state shift (eV; As 3d, B 1s, Ga 2p and Sn 3d) from its own site in the perfect crystal, or for one of the defect's own atoms from its reference. The initial-state shifts of Ga are rough here, with the d shell frozen, which has moved them by up to 0.6 eV, or more than their size", "rows": ["B1 1.405 -1.406 0.009 +0.24 +0.26", "Sn2 -1.405 1.406 -0.008 +0.80 +0.00", "As3 2.643 -2.643 -1.265 -0.53 +0.42", "As4 0.129 -2.643 1.244 -0.53 +0.46", "As5 2.643 -0.129 1.243 -0.53 +0.46", "As6 0.201 -0.202 -1.341 -0.53 +0.75", "As7 0.041 2.954 1.489 -0.66 +0.48", "As8 -2.953 -0.040 1.489 -0.66 +0.47", "As9 -2.924 2.925 -1.500 -0.66 +0.51", "Ga10 4.160 -4.159 0.005 +0.66 +0.19", "Ga11 4.158 -1.394 2.771 +0.66 +0.21", "Ga12 1.395 -4.159 2.772 +0.66 +0.21", "Ga13 1.367 -4.156 -2.782 +0.66 +0.22", "Ga14 4.156 -1.367 -2.782 +0.66 +0.22", "Ga15 -1.394 -4.159 -0.020 +0.66 +0.25", "Ga16 4.159 1.394 -0.021 +0.66 +0.25", "Ga17 -1.366 -1.403 2.795 +0.66 +0.32"]}, "references": {"B_Ga(0)": "One B lies on a 4-fold site of Ga, with 4 As at 2.17 Å.", "Sn_Ga(+1)": "One Sn lies on a 4-fold site of Ga, with 4 As at 2.60 Å."}, "primitive_cell_Å": ["2.8340 -2.8341 0.0000", "-2.8340 0.0000 -2.8340", "2.8340 2.8341 0.0000"], "supercell_matrix": [[3, 6, 3], [3, 0, 3], [3, 0, -3]], "nearest_image_Å": 17}, "run_times": ["r²SCAN relaxation in VASP, with core levels and a triplet's single point, 3 runs (216 atoms): 1,182 to 1,871 s each on 16 vCPUs (AMD EPYC, Intel Xeon).", "r²SCAN relaxation of the perfect cell in VASP, with core levels (216 atoms): 655 s on 16 vCPUs (AMD EPYC).", "r²SCAN single point in VASP, and its Bader charges in critic2, 4 runs (216 atoms): 905 to 1,137 s each on 16 vCPUs (AMD EPYC, Intel Xeon).", "r²SCAN single points without a core hole and with each, in VASP, from a semilocal warm-up, 4 runs (216 atoms): 1,392 to 2,291 s each on 16 vCPUs (AMD EPYC).", "HSE06 single point without a core hole, in VASP, from a semilocal warm-up, 4 runs (216 atoms): 1,531 to 3,144 s each on 16 vCPUs (AMD EPYC, Intel Xeon).", "HSE06 single point with a core hole, in VASP, from a semilocal warm-up, 6 runs (216 atoms): 1,876 to 3,400 s each on 16 vCPUs (AMD EPYC, Intel Xeon).", "PBEsol single points without a core hole and with each, in VASP, from a semilocal warm-up, 4 runs (216 atoms): 333 to 704 s each on 16 vCPUs (AMD EPYC, Intel Xeon).", "PBEsol single point without a core hole, in VASP, from a semilocal warm-up (216 atoms): 140 s on 16 vCPUs (Intel Xeon)."]}